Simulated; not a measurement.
{"material": "amorphous SiO₂/largely crystalline HfO₂ with an oxide layer of 50% Rb and 50% Zr", "family": "dipole layers between amorphous silica and largely crystalline hafnia", "design": {"dopant": "Rb", "codopant": "Zr", "share": 50}, "added_cations_1e14_per_cm2": {"Rb": 3.63, "Zr": 3.63}, "method": "Learned potentials made this structure. NEP89 quenched the two films, and PET-MAD relaxed them, and then, with every mass set to 25 u, melted the middle of the stack at 5000 K, held it at 3200 K for 4.5 ps, cooled it to 1400 K in 9 ps and then to 100 K, and relaxed it. r²SCAN at 500 eV (PAW, Γ point, dipole correction) then relaxed it for up to 12 steps, towards 0.12 eV/Å. Atoms tagged 0 stayed where the potentials put them, and those tagged 2 moved as one body. The undoped stacks' and crystalline oxides' values were calculated beforehand in the DFT code, with the same PAW files. A threshold shift is the vacuum step of a blank, which is the same stack with a layer of HfO₂, less this stack's.", "check_against_measurements": "This method missed its check: for six elements, differences between mean shifts were 0.32 V off, where 0.25 was allowed and predicting no change gives 0.44. That supports a large change's direction, and not its size. The other quantities are unchecked. No measured shift was compared for Rb. No measured shift was compared for Zr.", "limits": "There is no silicon channel, gate metal or fixed charge, and the layer was put at the interface by hand. The potentials have no explicit long-range electrostatics. PET-MAD's energies favour large dipoles more than r²SCAN's do, so it probably exaggerates differences between layers. The slab's free faces can set its gap. The melt's height is fixed by an assumed volume for each oxide, which the added thickness mostly repeats.", "note": "This is one small glass. Its step scatters from glass to glass by 0.6 to 1.2 V, depending on the layer, so only the mean of many is a prediction. A state's shares are as the DFT code divides it among the atoms, and another division would give other shares.", "zero_of_the_shifts": "The blank only adds HfO₂ to HfO₂, which should shift nothing, yet its vacuum step lies 0.26 ± 0.05 V from that of the stack with no layer, for an unknown cause. So the zero of these shifts is unsure by about that much, and those from the blank were mostly more negative than the measured ones.", "threshold_shift_of_all_cells_V": {"mean": -1.13, "standard_error": 0.084, "cells": 127, "mean_from_the_stack_with_no_layer": -0.869}, "r2SCAN": {"vacuum_step_hafnia_less_silica_eV": 0.121, "slab_gap_eV": 3.641, "highest_filled_state_shares": {"Si": 0.0, "O": 0.95, "Hf": 0.04, "Zr": 0.0, "Rb": 0.0}, "lowest_empty_state_shares": {"Si": 0.08, "O": 0.41, "Hf": 0.0, "Zr": 0.49, "Rb": 0.02}, "threshold_shift_V": -2.523, "largest_force_left_eV_per_angstrom": 0.102, "dopants": {"Rb": {"effective_coordination_number": 6.9, "oxygen_bond_angstrom": 2.989, "share_of_its_oxygens_on_Si": 0.64, "share_of_its_oxygens_on_Hf": 0.32}, "Zr": {"effective_coordination_number": 4.94, "oxygen_bond_angstrom": 2.059, "share_of_its_oxygens_on_Si": 0.37, "share_of_its_oxygens_on_Hf": 0.53}}, "Si_O_Si_bridges": 44, "oxygens_on_one_Si": 8, "O_O_bonds": 0}, "structure_from_the_learned_potentials": {"cell_angstrom": [10.5, 10.5, 29.0], "elements": "Si O O O O O Si Si Si O O Si O O O O Si O Si O O Si Si O O O Si O O Si O O Si Si O Si O Si O O Si Si Si O O O O O Si O O O O O O O O O Si O O O Si O Si O Si O O O Si O Hf Hf Hf O O O O O O O O O O O O Hf Hf Hf O O Hf Hf Hf O Hf Hf O Hf Hf O O O O O Hf O O O Hf Hf O Hf O O O Hf O Hf O O O O O O O O Hf O O O O O O Hf Hf Hf O Hf O O O O O Zr O O Zr Rb Rb O O O O Rb O Zr O Zr O Rb", "tags": "111000101110100101011000000101000111100011001001010100101011011010010101222211222112211111121122212121211122111121112212211112222212212122211122111111111111111111", "positions_angstrom": [[9.87, 0.79, 11.68], [9.098, 5.221, 9.723], [4.721, 10.055, 9.947], [1.648, 9.165, 5.507], [3.771, 7.743, 5.129], [7.476, 1.032, 5.77], [3.321, 2.664, 12.4], [8.667, 5.42, 8.183], [9.626, 5.851, 11.102], [2.368, 9.388, 14.038], [6.279, 4.143, 10.437], [5.131, 8.196, 5.916], [0.617, 0.475, 12.684], [7.151, 5.95, 8.063], [3.136, 3.356, 7.072], [0.782, 5.725, 11.193], [9.757, 3.975, 6.16], [9.046, 7.413, 11.175], [4.71, 3.02, 7.044], [6.929, 3.579, 12.944], [1.919, 4.298, 9.278], [0.182, 9.459, 6.123], [2.316, 7.725, 5.825], [6.136, 0.165, 7.792], [9.752, 8.157, 5.785], [8.655, 4.036, 7.349], [6.038, 0.501, 6.232], [2.47, 9.702, 11.326], [9.465, 2.635, 5.355], [2.048, 4.701, 10.847], [4.958, 1.707, 6.106], [1.26, 6.576, 5.406], [10.224, 6.617, 5.97], [3.81, 8.988, 10.751], [8.994, 3.455, 14.554], [5.68, 2.705, 10.062], [9.102, 4.928, 12.325], [5.891, 5.716, 7.074], [1.317, 1.88, 8.374], [0.708, 3.971, 6.878], [6.213, 10.407, 9.402], [8.549, 3.528, 13.001], [0.189, 0.71, 8.532], [9.818, 6.382, 7.542], [7.071, 8.406, 12.616], [0.458, 9.828, 7.698], [9.933, 0.17, 5.407], [6.579, 1.338, 10.146], [9.016, 1.282, 6.123], [1.945, 3.311, 11.789], [6.062, 6.858, 5.9], [10.34, 0.648, 10.12], [9.345, 1.273, 7.744], [4.539, 5.926, 7.966], [3.512, 7.735, 9.77], [2.402, 7.455, 7.435], [8.85, 10.038, 11.92], [9.585, 5.311, 5.232], [2.133, 10.358, 12.803], [3.488, 5.271, 11.299], [4.741, 8.423, 7.486], [4.569, 8.442, 12.046], [8.061, 8.729, 11.366], [5.104, 2.772, 8.588], [5.605, 7.966, 13.2], [5.697, 9.625, 5.409], [1.774, 3.389, 7.943], [9.154, 2.188, 12.158], [5.662, 4.224, 6.474], [5.531, 6.346, 13.216], [3.788, 7.325, 8.242], [7.243, 9.25, 10.016], [4.385, 4.444, 23.431], [7.885, 9.697, 23.45], [6.135, 1.78, 22.335], [7.885, 0.665, 22.057], [4.06, 3.62, 13.517], [0.913, 2.084, 18.272], [6.137, 8.402, 23.819], [4.386, 3.191, 21.847], [7.889, 8.446, 21.864], [9.648, 4.547, 20.045], [6.155, 7.261, 20.142], [6.133, 5.592, 23.864], [6.132, 0.346, 23.871], [2.573, 7.317, 20.154], [6.268, 4.58, 19.922], [8.14, 2.978, 16.394], [4.363, 8.42, 19.675], [9.639, 5.97, 18.628], [7.934, 7.125, 18.253], [4.385, 0.664, 22.049], [1.002, 3.505, 19.675], [6.202, 5.918, 18.353], [4.385, 9.698, 23.446], [0.885, 0.665, 22.05], [0.885, 4.446, 23.437], [7.9, 3.386, 19.775], [4.388, 8.444, 21.863], [6.089, 0.583, 18.624], [7.884, 4.444, 23.435], [2.784, 4.55, 19.434], [2.635, 0.348, 23.867], [6.138, 1.994, 20.227], [0.728, 10.062, 18.167], [2.626, 2.106, 20.202], [2.637, 7.034, 22.344], [9.632, 3.152, 23.81], [9.594, 9.74, 20.002], [2.646, 7.731, 16.452], [4.426, 3.296, 19.684], [0.881, 8.653, 19.712], [9.638, 8.404, 23.82], [7.873, 8.614, 19.734], [7.63, 2.04, 18.254], [6.056, 9.752, 20.059], [7.886, 5.92, 22.051], [9.634, 1.783, 22.339], [5.013, 4.174, 17.905], [9.637, 7.035, 22.345], [2.637, 5.593, 23.864], [6.304, 2.7, 15.772], [9.63, 7.252, 20.232], [4.396, 6.835, 18.334], [2.734, 9.772, 19.711], [2.636, 3.153, 23.802], [0.881, 3.192, 21.853], [9.636, 0.348, 23.871], [2.635, 1.781, 22.333], [7.885, 3.192, 21.85], [6.094, 5.744, 16.24], [9.635, 5.593, 23.865], [0.887, 5.917, 22.051], [2.756, 0.411, 16.424], [0.886, 8.443, 21.863], [9.574, 0.745, 18.499], [0.885, 9.699, 23.446], [6.136, 7.035, 22.343], [6.134, 3.15, 23.804], [2.485, 0.777, 18.397], [3.015, 4.972, 16.219], [7.847, 10.019, 18.19], [4.387, 5.917, 22.046], [2.635, 8.405, 23.817], [0.708, 4.792, 17.994], [5.363, 4.671, 12.165], [9.561, 2.0, 20.136], [8.204, 4.511, 17.848], [3.7, 9.23, 15.955], [10.467, 9.293, 15.649], [2.353, 6.509, 13.81], [0.679, 7.293, 18.175], [9.36, 1.423, 16.52], [3.084, 1.198, 13.005], [4.758, 9.567, 17.79], [1.223, 2.752, 15.509], [4.358, 1.709, 18.358], [4.935, 4.276, 15.95], [5.22, 8.732, 14.556], [2.45, 6.069, 17.849], [4.497, 2.56, 11.243], [6.266, 0.88, 13.538]]}, "structure_after_r2SCAN": {"cell_angstrom": [10.5, 10.5, 29.0], "elements": "Si O O O O O Si Si Si O O Si O O O O Si O Si O O Si Si O O O Si O O Si O O Si Si O Si O Si O O Si Si Si O O O O O Si O O O O O O O O O Si O O O Si O Si O Si O O O Si O Hf Hf Hf O O O O O O O O O O O O Hf Hf Hf O O Hf Hf Hf O Hf Hf O Hf Hf O O O O O Hf O O O Hf Hf O Hf O O O Hf O Hf O O O O O O O O Hf O O O O O O Hf Hf Hf O Hf O O O O O Zr O O Zr Rb Rb O O O O Rb O Zr O Zr O Rb", "tags": "111000101110100101011000000101000111100011001001010100101011011010010101222211222112211111121122212121211122111121112212211112222212212122211122111111111111111111", "positions_angstrom": [[9.923, 0.781, 11.653], [9.128, 5.207, 9.704], [4.855, 10.012, 9.953], [1.648, 9.165, 5.507], [3.771, 7.743, 5.129], [7.476, 1.032, 5.77], [3.393, 2.603, 12.31], [8.667, 5.42, 8.183], [9.689, 5.831, 11.076], [2.372, 9.227, 13.808], [6.356, 4.133, 10.34], [5.131, 8.196, 5.916], [0.693, 0.51, 12.622], [7.151, 5.95, 8.063], [3.136, 3.356, 7.072], [0.837, 5.689, 11.162], [9.757, 3.975, 6.16], [9.143, 7.403, 11.133], [4.71, 3.02, 7.044], [6.97, 3.514, 12.805], [1.93, 4.317, 9.24], [0.182, 9.459, 6.123], [2.316, 7.725, 5.825], [6.136, 0.165, 7.792], [9.752, 8.157, 5.785], [8.655, 4.036, 7.349], [6.038, 0.501, 6.232], [2.532, 9.781, 11.183], [9.465, 2.635, 5.355], [2.105, 4.675, 10.808], [4.958, 1.707, 6.106], [1.26, 6.576, 5.406], [10.224, 6.617, 5.97], [3.86, 8.992, 10.712], [9.007, 3.376, 14.448], [5.767, 2.683, 10.016], [9.149, 4.914, 12.289], [5.891, 5.716, 7.074], [1.317, 1.88, 8.374], [0.708, 3.971, 6.878], [6.318, 10.395, 9.381], [8.581, 3.492, 12.912], [0.189, 0.71, 8.532], [9.818, 6.382, 7.542], [7.104, 8.415, 12.467], [0.458, 9.828, 7.698], [9.933, 0.17, 5.407], [6.689, 1.336, 10.091], [9.016, 1.282, 6.123], [2.021, 3.261, 11.7], [6.062, 6.858, 5.9], [10.362, 0.61, 10.097], [9.345, 1.273, 7.744], [4.539, 5.926, 7.966], [3.508, 7.744, 9.75], [2.402, 7.455, 7.435], [8.941, 10.005, 11.908], [9.585, 5.311, 5.232], [2.183, 10.33, 12.697], [3.55, 5.24, 11.214], [4.741, 8.423, 7.486], [4.578, 8.398, 11.992], [8.162, 8.724, 11.292], [5.104, 2.772, 8.588], [5.671, 7.925, 13.09], [5.697, 9.625, 5.409], [1.774, 3.389, 7.943], [9.204, 2.182, 12.049], [5.662, 4.224, 6.474], [5.672, 6.316, 13.045], [3.788, 7.325, 8.242], [7.407, 9.263, 9.91], [4.242, 4.074, 23.085], [7.742, 9.326, 23.103], [5.992, 1.409, 21.988], [7.742, 0.294, 21.71], [4.119, 3.582, 13.399], [0.746, 1.759, 17.945], [5.993, 8.032, 23.472], [4.243, 2.821, 21.5], [7.745, 8.076, 21.518], [9.51, 4.213, 19.724], [6.026, 6.915, 19.797], [5.99, 5.221, 23.517], [5.988, -0.025, 23.524], [2.412, 6.946, 19.763], [6.138, 4.245, 19.625], [8.01, 2.651, 16.135], [4.233, 8.073, 19.354], [9.497, 5.63, 18.297], [7.799, 6.785, 17.915], [4.242, 0.293, 21.703], [0.853, 3.173, 19.352], [6.075, 5.578, 18.043], [4.241, 9.328, 23.1], [0.741, 0.295, 21.704], [0.742, 4.075, 23.09], [7.763, 3.053, 19.467], [4.244, 8.073, 21.516], [5.964, 0.245, 18.331], [7.74, 4.074, 23.088], [2.649, 4.196, 19.1], [2.492, -0.022, 23.521], [6.012, 1.653, 19.891], [0.597, 9.735, 17.844], [2.472, 1.761, 19.86], [2.493, 6.664, 21.997], [9.488, 2.782, 23.463], [9.45, 9.401, 19.655], [2.555, 7.482, 16.186], [4.294, 2.951, 19.363], [0.736, 8.306, 19.37], [9.495, 8.034, 23.473], [7.733, 8.266, 19.396], [7.512, 1.699, 17.941], [5.928, 9.408, 19.754], [7.742, 5.549, 21.705], [9.491, 1.412, 21.992], [4.908, 3.815, 17.611], [9.493, 6.665, 21.998], [2.494, 5.222, 23.518], [6.208, 2.385, 15.454], [9.499, 6.91, 19.885], [4.274, 6.492, 18.022], [2.596, 9.413, 19.387], [2.493, 2.782, 23.456], [0.737, 2.822, 21.506], [9.493, -0.023, 23.525], [2.492, 1.411, 21.986], [7.741, 2.822, 21.503], [5.945, 5.436, 15.922], [9.492, 5.222, 23.518], [0.743, 5.547, 21.704], [2.653, 0.158, 16.157], [0.742, 8.072, 21.516], [9.429, 0.4, 18.175], [0.742, 9.329, 23.099], [5.992, 6.664, 21.996], [5.99, 2.78, 23.457], [2.326, 0.461, 18.128], [2.892, 4.689, 15.948], [7.7, 9.673, 17.856], [4.243, 5.547, 21.699], [2.492, 8.034, 23.47], [0.575, 4.464, 17.676], [5.438, 4.644, 12.072], [9.418, 1.655, 19.8], [8.05, 4.18, 17.55], [3.626, 8.995, 15.733], [10.374, 8.912, 15.387], [2.335, 6.326, 13.718], [0.51, 6.977, 17.805], [9.203, 1.066, 16.161], [3.162, 1.149, 12.947], [4.65, 9.231, 17.516], [1.098, 2.482, 15.292], [4.227, 1.355, 18.056], [4.798, 3.957, 15.669], [5.298, 8.65, 14.453], [2.308, 5.775, 17.581], [4.58, 2.508, 11.169], [6.319, 0.727, 13.332]]}, "run_times": ["melt and quench of 2 cells with the learned potential PET-MAD, 64 runs (162 atoms): 2,123 to 4,220 s each on 4 vCPUs (AMD EPYC, Intel Xeon).", "r²SCAN relaxation, 127 runs (162 atoms): 100 to 1,238 s each on 16 vCPUs (AMD EPYC, Intel Xeon).", "HSE06 single point, 4 runs (162 atoms): 411 to 592 s each on 16 vCPUs (AMD EPYC)."]}